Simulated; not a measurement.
{"formula": "Sn", "space_group": "I4_1/amd", "property": "dilute substitutional solute", "of": {"solute": "Se"}, "method": {"name": "r²SCAN supercell, relaxed in a fixed cell and corrected for its strain", "program": "dft", "known_error": "In pure non-magnetic metals, plain r²SCAN missed 22 measured heats of solution by 0.13 eV on average and up to 0.5, 32 changes of volume by 0.6 Å³ and up to 3.8, with transition metals' the worst, and 18 bindings with a vacancy by 0.07 eV and up to 0.2, and all three heats at saturation were 0.3 to 0.7 eV too high."}, "notes": ["One atom of Se took the place of one of Sn in a supercell of 48 atoms that repeats every 11.8 Å, and the atoms were relaxed in the fixed cell.", "No site between the atoms was calculated. Each relaxation kept its starting symmetry, so a lower form with less would have been missed. Zero-point motion and the entropy of vibrations are left out.", "The values leave out spin–orbit coupling.", "The remaining notes are on the crystal's structure and ground state.", "A real form can lie above another if it is made at high pressure or temperature. DFT can also misrank two forms, as r²SCAN puts rutile above anatase, and hcp Co above bcc.", "r²SCAN puts grey tin, the reference for Sn, about 0.1 eV per atom too far below white tin, the metal (against the real difference in Mehl et al., arXiv:2010.07168). So a metal's formation energy can be about 0.1 eV too high for each Sn atom, as our fit to measured intermetallics also finds, with a wide scatter. That changes its energy above the hull only where elemental Sn is a competing phase."], "caution": "The crystal's structure or ground state is in some doubt; see the notes after the results.", "values": {"replaces": "Sn", "heat_of_solution_from_its_element_eV": -0.2, "the_same_with_the_replaced_atom_put_in_its_reference_form_eV": -0.32, "heat_of_solution_at_saturation_eV": null, "change_of_volume_Å3_per_solute_atom": -2.0, "strongest_binding_with_a_neighbouring_vacancy_eV": 0.23}, "structure": {"origin_choice": 2, "cell": {"a": 5.881, "c": 3.19}, "sites": [["Sn", "4a", 0, 0.75, 0.125]], "relaxed_in": "r²SCAN", "starting_structure": "a measured one from the Crystallography Open Database"}, "ground_state": {"method": "r²SCAN", "program": "dft", "energy_above_hull_meV_per_atom": 126, "magnetic_order": "none"}, "notes_on_the_results": {"notes": ["Its heat of solution is −0.32 eV, counted from trigonal Se (space group P3_121). At saturation the heat is 0.59 eV, with a chemical potential, counted from the element at 0 K, of −0.91 eV for Se, in equilibrium with solid SnSe from the Materials Project. The higher that is, the less dissolves. The heats in these notes put the replaced atom in its element's reference form, which by this method lies 126 meV per atom below the host. That lowers them by as much, or by more where a compound sets one. The heat at saturation isn't settled for this form of the host, and is only for information.", "Relaxing moves the nearest atoms: 6 Sn by 0.02 Å inwards on average. By the cell's stress and the host's bulk modulus, each atom of Se would shrink the crystal by 2.0 Å³, or 7% of a mean atom's volume. No moment was put on the solute.", "Its binding energy with a vacancy of Sn at 3.05 Å is 0.23 eV, so they attract. There the Se moves 0.18 Å away from the empty site. With other neighbours it is 0.09 eV for Sn at 3.19 Å. Each is counted from the solute and the vacancy in cells of their own, with every cell corrected for its strain.", "The remaining notes are on the crystal's structure and ground state.", "Another structure of this formula, a measured one (COD 9008568) in space group Fd-3m, lies 126 meV per atom below the crystal."]}, "run_times": {"this_property": ["Choice of a supercell: 3 s on 16 vCPUs (Intel Xeon).", "r²SCAN single point, 3 runs (2 atoms, 3,000 k-points): 8 s each on 4 vCPUs (AMD EPYC), summing to 24 s.", "r²SCAN single point, 4 runs (5×5×5 k-mesh): from 89 s to 3.1 min (both of those: 47 atoms) on 16 vCPUs (AMD EPYC), summing to 8.2 min.", "r²SCAN relaxation in a fixed cell, 8 runs (16 k-points): from 28 s (48 atoms, 4 steps) to 93 s (47 atoms, 9 steps) on 16 vCPUs (AMD EPYC), summing to 6.5 min.", "Together these used 4.0 vCPU-hours.", "Its runs, timed or not, include those on the perfect crystal, but not any shared ones behind its elements' energies and its competing phases."]}}